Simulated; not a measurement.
{"formula": "Mg2Ni2AgZn5", "space_group": "P4/mbm", "property": "electric field gradients and quadrupole couplings", "method": {"name": "r²SCAN", "program": "our DFT code", "known_error": "In our tests on 74 crystals, 83 quadrupole couplings of various elements lay typically 10% from the measured ones, and within 25% four times in five, though small ones can be far off."}, "notes": ["The gradients are for atoms at rest. Vzz is the tensor's principal value of largest size. A coupling is the size of eQVzz/h, for the isotope's tabulated quadrupole moment Q (Stone, IAEA, INDC(NDS)-0833, 2021). A site's number counts its element's sites in the structure's order.", "The gradient at Ni is less sure than the known error says. In our repeats of gradients over 0.3 × 10²¹ V/m² that passed our other checks, our DFT code's and VASP's sizes differed by over a quarter at 17 of 48 sites of Ni and 12 of 44 of Ir, against 4% of all others."], "caution": "Some of these results are doubtful; see the notes after them.", "values": {"sites": {"Mg": {"Vzz_1e21_V_per_m2": -2.31, "asymmetry": 0.32, "isotope": "25Mg", "quadrupole_coupling_size_MHz": 11.1, "highest_NQR_line_MHz": 3.27}, "Ni": {"Vzz_1e21_V_per_m2": -1.08, "asymmetry": 0.56, "isotope": "61Ni", "quadrupole_coupling_size_MHz": 4.24, "highest_NQR_line_MHz": 2.23}, "Ag": {"Vzz_1e21_V_per_m2": -1.3, "asymmetry": 0.0}, "Zn1": {"Vzz_1e21_V_per_m2": 6.71, "asymmetry": 0.79, "Vzz_axis": "at right angles to c", "isotope": "67Zn", "quadrupole_coupling_size_MHz": 19.8, "highest_NQR_line_MHz": 5.42}, "Zn2": {"Vzz_1e21_V_per_m2": 3.66, "asymmetry": 0.39, "Vzz_axis": "at right angles to c", "isotope": "67Zn", "quadrupole_coupling_size_MHz": 10.8, "highest_NQR_line_MHz": 3.15}}}, "structure": {"cell": {"a": 8.725, "c": 3.876}, "sites": [["Mg", "4g", 0.1747, 0.6747, 0], ["Ni", "4g", 0.3823, 0.8823, 0], ["Ag", "2a", 0, 0, 0], ["Zn", "2c", 0, 0.5, 0.5], ["Zn", "8j", 0.0735, 0.2084, 0.5]], "relaxed_in": "r²SCAN", "starting_structure": "a calculated one from the Alexandria database"}, "ground_state": {"method": "r²SCAN", "program": "our DFT code", "energy_above_hull_meV_per_atom": 72, "magnetic_order": "none"}, "notes_on_the_results": {"notes": ["At Mg, Ni and Ag, a coarser mesh of k-points may change the gradient by up to a quarter, or by 0.04 × 10²¹ V/m² where it is small."]}, "run_times": {"this_property": ["Our DFT code, r²SCAN single point with electric field gradients, 2 runs (20 atoms): 17 s (288 k-points) and 29 s (648 k-points) on 16 vCPUs (Intel Xeon)."]}}